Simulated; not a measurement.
{"formula": "K4CuZn3F12", "space_group": "I4/mmm", "property": "Bader charges", "method": {"name": "r²SCAN+U (U = 3 eV on Cu), with Bader's analysis of the density", "program": "our DFT code", "known_error": "In our tests on over 100 crystals, our DFT code's and VASP's mean charges of an element differed by 0.01 e in the median, and by about 0.3 e at most, in perchlorates, where our DFT code's match a calculation with all the electrons."}, "notes": ["A Bader charge is not an oxidation state: in a salt it's usually smaller, and in an alloy it also counts how the atoms share the space.", "Our own script averages the atoms' charges, and gives any maximum of the density on a bond between two like atoms of a non-metal or metalloid to those atoms.", "The remaining notes are on the crystal's structure and ground state.", "In our tests on five chlorides and bromides, the gap in r²SCAN with a U was up to 1.5 eV too narrow. We have tested no fluoride, whose gap may be several eV too narrow.", "r²SCAN+U can choose the wrong magnetic order, or give one to a crystal that really has none.", "With a U, an order of the d orbitals can distort a crystal far more than it really does."], "caution": "The crystal's structure or ground state is in some doubt; see the notes after the results.", "values": {"mean_charges_e": {"K": 0.9, "Cu": 1.45, "Zn": 1.52, "F": -0.8}, "mean_basin_volumes_Å3": {"K": 17.6, "Cu": 8.5, "Zn": 8.3, "F": 13.4}}, "structure": {"cell": {"a": 8.136, "c": 7.995}, "sites": [["K", "8f", 0.25, 0.25, 0.25], ["Cu", "2a", 0, 0, 0], ["Zn", "2b", 0, 0, 0.5], ["Zn", "4c", 0, 0.5, 0], ["F", "4d", 0, 0.5, 0.25], ["F", "4e", 0, 0, 0.2392], ["F", "8i", 0.2547, 0, 0], ["F", "8j", 0.2539, 0.5, 0]], "relaxed_in": "r²SCAN+U (U = 3 eV on Cu)", "starting_structure": "a calculated one from the Alexandria database"}, "ground_state": {"method": "r²SCAN+U", "program": "our DFT code", "energy_above_hull_meV_per_atom": 6, "magnetic_order": "ferromagnetic", "kind_of_order_is_decided_in_this_method": false}, "notes_on_the_results": {"notes": ["The remaining notes are on the crystal's structure and ground state.", "The crystal's relaxation began in space group Im-3m with 20 atoms in the primitive cell, and didn't keep that symmetry.", "The magnetic order is undecided, since the lowest states are too close to rank with confidence. The spins lie 7.0 Å or more apart and hardly couple, so they would be paramagnetic at all but the lowest temperatures.", "The gap depends on the order: in r²SCAN+U and on the same k-points, another state, with opposed spins and no net moment, has a gap that is 0.11 eV wider."]}, "run_times": {"this_property": ["Our DFT code, r²SCAN+U single point with Bader charges (20 atoms, 6×6×6 k-mesh, spin-polarised): 26 s on 16 vCPUs (Intel Xeon)."]}}